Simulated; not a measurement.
{"formula": "Li2ZnFe(PO4)2", "space_group": "P2_1/m", "property": "relaxed structure and formation energy", "method": {"name": "r²SCAN+U (U = 2.5 eV on Fe)", "program": "dft", "known_error": "On oxides and halides with a U in our tests, it missed measured formation enthalpies by 0.03 eV per atom and volumes by 1% on average. Its competing phases and elements may have used any of our builds. Put on one zero, their energies agreed within 0.13 meV per atom in nine of ten, but about one magnetic run in fifty ended in another state."}, "notes": ["A learned potential took the relaxation's first steps, and DFT finished it. No distortion of lower symmetry was looked for, except any that an order of spins or orbitals brings, so the crystal may be unstable against one.", "The hull is built from a list of measured and predicted phases of these elements, in the same method. Most of those were relaxed by a learned potential and then loosely by DFT, which in a few left the potential's cell as it was.", "The energies of the metals with a U, and of O₂, F₂ and Cl₂, each have a shift that is fitted to measured formation enthalpies.", "A label such as Li1 counts that element's sites, in the structure's order.", "Our list of phases has no other structure of this formula, so none was compared.", "The relaxed crystal is itself among the listed phases, one from the Materials Project.", "Its gap is called direct or indirect in the zone of the magnetic cell, which is twice as large as the crystal's primitive cell and folds its bands.", "In our tests on oxides, the gap in r²SCAN with a U missed measured ones by 0.5 eV on average, and was about as often too wide as too narrow.", "r²SCAN+U can choose the wrong magnetic order, or give one to a crystal that really has none."], "caution": "Some of these results are doubtful; see the notes after them.", "structure": {"cell": {"a": 4.692, "b": 5.971, "c": 10.207, "beta": 90.37}, "sites": [["Li", "2a", 0, 0, 0], ["Li", "2d", 0.5, 0, 0.5], ["Zn", "2e", 0.0259, 0.25, 0.7168], ["Fe", "2e", 0.4707, 0.25, 0.2204], ["P", "2e", 0.5839, 0.25, 0.9037], ["P", "2e", 0.9167, 0.25, 0.4079], ["O", "2e", 0.241, 0.25, 0.4073], ["O", "2e", 0.2587, 0.25, 0.8991], ["O", "2e", 0.7071, 0.25, 0.0438], ["O", "2e", 0.7917, 0.25, 0.5476], ["O", "4f", 0.2179, 0.5444, 0.6635], ["O", "4f", 0.2806, 0.5457, 0.1673]], "relaxed_in": "r²SCAN+U (U = 2.5 eV on Fe)", "before_relaxation": {"source": "a calculated one from the Materials Project", "space_group": "P2_1/m", "cell": {"a": 4.761, "b": 6.054, "c": 10.357, "beta": 90.31}, "sites": [["Li", "2a", 0, 0, 0], ["Li", "2d", 0.5, 0, 0.5], ["Zn", "2e", 0.0232, 0.25, 0.7173], ["Fe", "2e", 0.4748, 0.25, 0.22], ["P", "2e", 0.5828, 0.25, 0.9044], ["P", "2e", 0.9183, 0.25, 0.4069], ["O", "2e", 0.2406, 0.25, 0.4052], ["O", "2e", 0.2593, 0.25, 0.9002], ["O", "2e", 0.7055, 0.25, 0.0437], ["O", "2e", 0.7947, 0.25, 0.5462], ["O", "4f", 0.2172, 0.5457, 0.6639], ["O", "4f", 0.2827, 0.5464, 0.1663]]}}, "values": {"formation_energy_eV_per_atom": -2.379, "energy_above_hull_meV_per_atom": 13, "band_gap_eV": 3.39, "gap_is_direct": false, "least_direct_gap_eV": 3.41, "density_g_per_cm3": 3.77, "volume_Å3_per_atom": 10.21, "magnetic_order": "antiferromagnetic", "kind_of_order_is_decided_in_this_method": true, "net_moment_μB_per_formula_unit": 0.0, "dimensions_of_bonding": 3, "is_polar": false, "nearest_neighbours_Å": {"P–O": 1.52, "Zn–O": 2.04, "Fe–O": 2.05, "Li–O": 2.08}, "neighbours": {"Li1 and Li2": "6 O at 2.08 to 2.19 Å [LiO₆ octahedron, angles 71 to 109°]", "Zn": "6 O at 2.04 to 2.23 Å [ZnO₆ octahedron, angles 66 to 118°]", "Fe": "6 O at 2.05 to 2.24 Å [FeO₆ octahedron, angles 66 to 119°]", "P1 and P2": "4 O at 1.52 to 1.56 Å", "O1 and O3": "1 P at 1.52 to 1.54 Å, 2 Li at 2.08 to 2.14 Å and 1 Fe at 2.12 to 2.20 Å", "O2 and O4": "1 P at 1.53 to 1.55 Å, 1 Zn at 2.04 to 2.15 Å and 2 Li at 2.08 to 2.19 Å", "O5 and O6": "1 P at 1.56 Å, 1 Zn at 2.05 to 2.23 Å, 1 Li at 2.15 to 2.17 Å and 1 Fe at 2.05 to 2.24 Å"}, "shortest_distances_of_other_pairs_Å": {"Li–Li": 2.99, "Li–Fe": 3.22, "Li–Zn": 3.26, "Zn–Fe": 3.84}, "lowest_mixture_of_other_formulas": [{"formula": "LiFePO4", "space_group": "Pnma", "share_of_atoms": 0.5, "formation_energy_eV_per_atom": -2.363, "structure_is_from": "the Materials Project"}, {"formula": "LiZnPO4", "space_group": "R3", "share_of_atoms": 0.5, "formation_energy_eV_per_atom": -2.419, "structure_is_from": "the Materials Project"}], "energy_above_that_mixture_meV_per_atom": 13}, "notes_on_the_results": {"notes": ["Through its 6 O, Li1 shares edges with 2 Li, 2 Zn and 2 P, and corners with 4 Fe and 2 P. Through its 6 O, Li2 shares edges with 2 Li, 2 Fe and 2 P, and corners with 4 Zn and 2 P. Through its 6 O, Zn shares edges with 2 Li and 1 P, and corners with 4 Li, 4 Fe and 4 P. Through its 6 O, Fe shares edges with 2 Li and 1 P, and corners with 4 Li, 4 Zn and 4 P. Through its 4 O, P1 shares edges with 2 Li and 1 Zn, and corners with 2 Li, 1 Zn and 3 Fe. Through its 4 O, P2 shares edges with 2 Li and 1 Fe, and corners with 2 Li, 3 Zn and 1 Fe.", "The formation energy is relative to bcc Li, hcp Zn, Fe's fitted energy, black P (measured enthalpies usually start from red P or else from white P, which lies higher) and O₂'s fitted energy.", "Occupations of the d shells' natural orbitals, out of 1 for each spin, with U = 2.5 eV on Fe: Fe, majority 1.00 × 3, 0.99 × 2 and minority 0.99, 0.09 × 2, 0.04, 0.03.", "The electrons with a U may settle in several states, and this is the lowest that a search found in this cell."]}, "run_times": {"relaxation_and_ground_state": ["The learned potential PET-OMat, first guess at the structure, which DFT may not use (28 atoms): 5 s on 4 vCPUs (AMD EPYC).", "r²SCAN+U single point, 22 runs (spin-polarised): from 9 s (28 atoms, 36 k-points, light settings) to 73 s (28 atoms, 140 k-points) on 16 vCPUs (Intel Xeon), summing to 7.7 min.", "r²SCAN+U single point (28 atoms, 36 k-points, light settings): 10 s on 4 vCPUs (Intel Xeon).", "r²SCAN+U search for the lowest filling of the orbitals (28 atoms, 12 k-points, spin-polarised, light settings): 2.1 min on 4 vCPUs (Intel Xeon).", "r²SCAN+U search for the lowest filling of the orbitals (56 atoms, 8 k-points, spin-polarised, light settings): 21 s on 16 vCPUs (Intel Xeon).", "r²SCAN+U relaxation (28 atoms, 36 k-points, spin-polarised, 6 steps): 18 s on 16 vCPUs (Intel Xeon).", "r²SCAN+U single point with band energies, 2 runs (56 atoms, 64 k-points, spin-polarised): 51 s (bands at 29 k-points) and 2.1 min (bands at 87 k-points) on 16 vCPUs (Intel Xeon).", "Together these used 3.2 vCPU-hours."]}}